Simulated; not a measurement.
{"formula": "Ag2SO4", "space_group": "Fddd", "property": "relaxed structure and ground state", "method": {"name": "PBE", "program": "dft", "in_general": "The crystal is relaxed with density functional theory in a plane-wave PAW code, using PBE, a GGA functional, with spin. DFT starts from a learned potential's guess (PET-MAD or PET-OMat) where that lies near the starting structure, and from the starting structure too where the guess goes far. A few collinear magnetic orders are tried wherever a moment survives, and the relaxation keeps the starting symmetry unless such an order lowers it. All this is at 0 K, for perfectly ordered crystals, without zero-point energy, spin–orbit coupling, a Hubbard U or long-range dispersion forces."}, "values": {"volume_Å3_per_atom": 14.75, "density_g_per_cm3": 5.02, "formation_energy_eV_per_atom": -0.834, "band_gap_eV": 1.22, "least_direct_gap_eV": 1.46, "magnetic_order": "none"}, "structure": {"origin_choice": 2, "cell": {"a": 5.688, "b": 11.834, "c": 12.268}, "sites": [["Ag", "16f", 0.125, 0.4225, 0.125], ["S", "8a", 0.125, 0.125, 0.125], ["O", "32h", 0.0252, 0.3002, 0.4455]], "relaxed_in": "PBE", "starting_structure": "a measured one from the Crystallography Open Database", "before_relaxation": {"space_group": "Fddd", "origin_choice": 2, "cell": {"a": 5.796, "b": 10.224, "c": 12.667}, "sites": [["Ag", "16f", 0.125, 0.4437, 0.125], ["S", "8a", 0.125, 0.125, 0.125], ["O", "32h", 0.0192, 0.2888, 0.4429]]}}, "measured": ["Measured at an unlisted temperature: a = 5.796 Å, b = 10.224 Å and c = 12.667 Å (Brese et al., Journal of Solid State Chemistry, 1990; COD 1509700). The relaxed volume is 10.0% larger. In the measured cell, the relaxed fractional coordinates put every atom within 0.22 Å of its measured place."], "notes_on_the_results": {"notes": ["Relaxed Ag₂SO₄: space group Fddd, 14 atoms in the primitive cell, 14.75 Å³ per atom, 5.02 g/cm³", "Neighbours: Ag has 6 O (2 at 2.30, 2 at 2.64 and 2 at 2.90 Å, the nearest two 164° apart) and 2 Ag at 3.06 Å [2 more O at 3.48 Å]. S has 4 O at 1.50 Å. O has 1 S at 1.50 Å and 3 Ag (1 at 2.30, 1 at 2.64 and 1 at 2.90 Å).", "Formation energy: −0.834 eV per atom, from fcc Ag (space group Fm-3m), orthorhombic S₈ (space group Fddd) and O₂ molecules.", "Magnetism: no moments. No lower state came from starting with parallel or opposed spins.", "Band gap (PBE): 1.22 eV, indirect, from a point near k = (0, 0, 0.83) to Γ. The least direct gap is 1.46 eV, at Γ. Here k is in the reciprocal axes of the conventional cell."]}, "run_times": {"this_calculation": ["PBE single point, 3 runs (14 atoms): from 8 s (32 k-points, spin-polarised, light settings) to 12 s (4×4×4 k-mesh, spin-polarised) on 4 vCPUs (Intel Xeon), summing to 29 s.", "PBE relaxation, 2 runs (14 atoms): 15 s (45 k-points, 2 steps) and 19 s (4×4×4 k-mesh, 11 steps) on 4 vCPUs (Intel Xeon).", "PBE relaxation (14 atoms, 240 k-points, 2 steps): 6 s on 16 vCPUs (AMD EPYC).", "PBE single point with band energies, 3 runs (14 atoms, 45 k-points): from 8 s (bands at 16 k-points) to 12 s (bands at 58 k-points) on 4 vCPUs (Intel Xeon), summing to 28 s.", "Together these used 7.7 vCPU-minutes."]}}